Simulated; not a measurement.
{"material": "amorphous SiO₂/largely crystalline HfO₂ with an oxide layer of 50% Ac and 50% Zr", "family": "dipole layers between amorphous silica and largely crystalline hafnia", "design": {"dopant": "Zr", "codopant": "Ac", "share": 50}, "added_cations_1e14_per_cm2": {"Ac": 3.63, "Zr": 3.63}, "method": "Learned potentials made this structure. NEP89 quenched the two films, and PET-MAD relaxed them, and then, with every mass set to 25 u, melted the middle of the stack at 5000 K, held it at 3200 K for 4.5 ps, cooled it to 1400 K in 9 ps and then to 100 K, and relaxed it. r²SCAN at 500 eV (PAW, Γ point, dipole correction) then relaxed it for up to 12 steps, towards 0.12 eV/Å. Atoms tagged 0 stayed where the potentials put them, and those tagged 2 moved as one body. The undoped stacks' and crystalline oxides' values were calculated beforehand in the DFT code, with the same PAW files. A threshold shift is the vacuum step of a blank, which is the same stack with a layer of HfO₂, less this stack's.", "check_against_measurements": "This method missed its check: for six elements, differences between mean shifts were 0.32 V off, where 0.25 was allowed and predicting no change gives 0.44. That supports a large change's direction, and not its size. The other quantities are unchecked. No measured shift was compared for Ac. No measured shift was compared for Zr.", "limits": "There is no silicon channel, gate metal or fixed charge, and the layer was put at the interface by hand. The potentials have no explicit long-range electrostatics. PET-MAD's energies favour large dipoles more than r²SCAN's do, so it probably exaggerates differences between layers. The slab's free faces can set its gap. The melt's height is fixed by an assumed volume for each oxide, which the added thickness mostly repeats.", "note": "This is one small glass. Its step scatters from glass to glass by 0.6 to 1.2 V, depending on the layer, so only the mean of many is a prediction. A state's shares are as the DFT code divides it among the atoms, and another division would give other shares.", "zero_of_the_shifts": "The blank only adds HfO₂ to HfO₂, which should shift nothing, yet its vacuum step lies 0.26 ± 0.05 V from that of the stack with no layer, for an unknown cause. So the zero of these shifts is unsure by about that much, and those from the blank were mostly more negative than the measured ones.", "threshold_shift_of_all_cells_V": {"mean": -0.488, "standard_error": 0.071, "cells": 126, "mean_from_the_stack_with_no_layer": -0.225}, "r2SCAN": {"vacuum_step_hafnia_less_silica_eV": -1.424, "slab_gap_eV": 4.208, "highest_filled_state_shares": {"O": 0.94, "Si": 0.04, "Hf": 0.0, "Zr": 0.0, "Ac": 0.02}, "lowest_empty_state_shares": {"O": 0.4, "Si": 0.0, "Hf": 0.6, "Zr": 0.0, "Ac": 0.0}, "threshold_shift_V": -0.203, "largest_force_left_eV_per_angstrom": 0.098, "dopants": {"Ac": {"effective_coordination_number": 6.64, "oxygen_bond_angstrom": 2.59, "share_of_its_oxygens_on_Si": 0.58, "share_of_its_oxygens_on_Hf": 0.54}, "Zr": {"effective_coordination_number": 5.06, "oxygen_bond_angstrom": 2.078, "share_of_its_oxygens_on_Si": 0.5, "share_of_its_oxygens_on_Hf": 0.5}}, "Si_O_Si_bridges": 37, "oxygens_on_one_Si": 22, "O_O_bonds": 0}, "structure_from_the_learned_potentials": {"cell_angstrom": [10.5, 10.5, 30.0], "elements": "O O O Si O Si Si Si O O O O O O Si O Si Si O O O O O O Si O Si O O Si Si Si O Si O O O Si Si O O O O O O O O Si O O O Si O Si O O O O O O Si O Si O Si O Si O Si O Si O O O O O O O Hf O O O O O O Hf Hf Hf O Hf O Hf O O Hf O O O O O O O O O O Hf O O Hf O O O O Hf O Hf Hf O O O O Hf O Hf O O Hf O O O Hf Hf O O Hf Hf Hf Hf O Hf Hf O O Hf Zr O Ac O O O Zr Ac O O Ac O O Ac O O O O Zr O O Zr", "tags": "1010001111111110011110001100010101011111001110111010111000000010011100001121121121221222111112221212112112221122111122222121122111112122222122211111111111111111111111", "positions_angstrom": [[5.924, 7.002, 11.774], [4.009, 0.845, 5.995], [4.499, 3.298, 13.024], [4.506, 9.771, 6.11], [3.148, 3.468, 6.462], [2.521, 4.906, 7.058], [3.424, 5.281, 10.043], [8.157, 1.92, 9.86], [4.046, 0.834, 13.358], [10.048, 5.299, 10.962], [6.511, 0.939, 14.16], [10.426, 9.982, 12.269], [2.581, 4.295, 10.939], [7.909, 9.318, 12.54], [4.208, 8.958, 16.926], [4.399, 2.02, 8.355], [7.486, 9.611, 6.301], [5.17, 1.295, 9.601], [2.823, 0.079, 20.254], [4.283, 1.643, 10.889], [4.105, 3.747, 17.216], [7.993, 0.663, 6.16], [10.472, 0.589, 6.544], [8.596, 8.468, 5.887], [3.666, 2.044, 12.31], [7.561, 5.753, 10.032], [9.773, 7.464, 6.443], [3.448, 8.718, 5.398], [9.188, 4.302, 8.572], [8.646, 8.916, 13.942], [3.411, 1.947, 7.057], [8.857, 4.746, 10.091], [0.634, 7.739, 5.553], [0.581, 7.244, 14.005], [2.069, 1.305, 7.716], [2.068, 2.121, 12.409], [1.331, 6.92, 12.586], [9.069, 9.848, 11.452], [9.905, 2.967, 15.656], [8.528, 3.254, 10.715], [2.666, 6.396, 6.35], [0.243, 10.16, 8.94], [9.093, 8.701, 10.288], [5.066, 5.112, 10.412], [10.46, 2.441, 14.249], [9.349, 5.873, 6.37], [5.574, 10.163, 9.807], [2.167, 7.781, 11.417], [1.154, 8.112, 10.217], [8.902, 1.745, 8.438], [6.58, 2.047, 9.594], [9.834, 4.478, 7.084], [3.209, 6.785, 10.662], [7.34, 4.732, 15.037], [8.474, 0.699, 10.836], [1.863, 9.152, 7.239], [10.144, 7.732, 8.02], [6.03, 9.548, 5.528], [9.42, 3.087, 6.278], [0.948, 4.583, 7.232], [9.185, 1.55, 6.838], [3.348, 5.159, 8.416], [6.117, 6.41, 10.266], [7.209, 9.273, 7.864], [2.166, 7.961, 6.124], [5.921, 3.906, 15.28], [10.411, 8.62, 9.352], [0.582, 3.613, 16.54], [1.078, 0.036, 7.6], [4.611, 9.432, 7.707], [5.838, 8.989, 8.662], [5.655, 7.423, 9.05], [8.326, 1.101, 19.308], [9.472, 7.416, 17.136], [1.622, 4.279, 24.549], [2.745, 7.921, 20.389], [8.492, 5.636, 19.942], [4.061, 0.77, 24.599], [6.452, 0.716, 18.685], [4.852, 9.717, 18.301], [1.657, 2.533, 22.592], [9.104, 1.734, 16.502], [1.621, 0.779, 24.546], [6.874, 7.774, 24.55], [2.7, 8.492, 17.29], [5.499, 4.274, 23.076], [0.251, 4.276, 23.074], [8.167, 6.022, 24.174], [0.444, 4.252, 20.945], [7.688, 0.466, 15.656], [2.902, 5.945, 16.563], [1.809, 6.1, 20.485], [3.01, 2.383, 19.048], [4.064, 4.272, 24.6], [5.498, 0.772, 23.077], [9.312, 0.775, 24.602], [5.281, 7.69, 16.798], [1.659, 9.524, 22.592], [0.198, 7.614, 20.934], [9.315, 4.274, 24.599], [0.862, 6.398, 18.673], [5.658, 0.368, 20.577], [9.63, 2.527, 22.784], [3.001, 4.537, 20.333], [7.484, 7.682, 18.908], [8.165, 9.522, 24.175], [9.635, 9.527, 22.786], [4.382, 2.522, 22.786], [4.378, 9.373, 20.274], [5.836, 4.429, 20.893], [6.909, 6.025, 22.59], [9.633, 6.025, 22.78], [4.678, 6.221, 14.304], [4.595, 3.794, 19.208], [5.487, 7.761, 20.94], [9.528, 7.276, 19.176], [8.164, 2.524, 24.176], [4.384, 9.521, 22.784], [6.91, 9.519, 22.593], [6.874, 4.276, 24.546], [1.623, 7.773, 24.543], [1.359, 7.08, 16.686], [1.66, 6.021, 22.587], [7.464, 7.828, 16.894], [4.355, 9.814, 15.566], [4.384, 6.022, 22.783], [0.248, 0.778, 23.076], [5.442, 5.585, 18.571], [0.445, 0.842, 20.993], [7.712, 9.893, 17.374], [1.239, 9.473, 20.514], [1.576, 2.585, 20.46], [9.315, 7.772, 24.596], [6.224, 2.637, 19.079], [0.251, 7.773, 23.071], [5.502, 7.772, 23.076], [2.915, 6.021, 24.172], [2.914, 2.524, 24.175], [4.064, 7.771, 24.6], [6.534, 6.232, 20.202], [2.915, 9.521, 24.174], [6.907, 2.523, 22.593], [6.871, 0.773, 24.546], [10.003, 0.71, 18.165], [5.395, 5.207, 12.862], [1.144, 0.782, 16.991], [0.829, 4.215, 12.554], [1.254, 8.377, 14.956], [0.706, 5.939, 14.929], [8.688, 4.004, 15.427], [4.798, 5.571, 16.42], [5.13, 9.142, 13.265], [0.262, 2.387, 18.951], [2.953, 8.921, 12.222], [1.366, 0.316, 14.05], [10.362, 9.358, 18.99], [7.341, 8.757, 14.966], [8.274, 3.188, 20.471], [3.005, 2.021, 15.438], [9.501, 7.576, 13.76], [7.082, 5.981, 16.05], [6.082, 1.345, 16.701], [4.972, 1.968, 15.049], [9.358, 10.146, 14.73], [7.282, 5.056, 13.455], [2.149, 2.536, 17.145]]}, "structure_after_r2SCAN": {"cell_angstrom": [10.5, 10.5, 30.0], "elements": "O O O Si O Si Si Si O O O O O O Si O Si Si O O O O O O Si O Si O O Si Si Si O Si O O O Si Si O O O O O O O O Si O O O Si O Si O O O O O O Si O Si O Si O Si O Si O Si O O O O O O O Hf O O O O O O Hf Hf Hf O Hf O Hf O O Hf O O O O O O O O O O Hf O O Hf O O O O Hf O Hf Hf O O O O Hf O Hf O O Hf O O O Hf Hf O O Hf Hf Hf Hf O Hf Hf O O Hf Zr O Ac O O O Zr Ac O O Ac O O Ac O O O O Zr O O Zr", "tags": "1010001111111110011110001100010101011111001110111010111000000010011100001121121121221222111112221212112112221122111122222121122111112122222122211111111111111111111111", "positions_angstrom": [[5.897, 6.905, 11.758], [4.009, 0.845, 5.995], [4.41, 3.141, 13.054], [4.506, 9.771, 6.11], [3.148, 3.468, 6.462], [2.521, 4.906, 7.058], [3.417, 5.249, 10.036], [8.163, 1.919, 9.867], [3.994, 0.683, 13.293], [10.033, 5.352, 10.927], [6.434, 0.769, 14.073], [10.346, 9.817, 12.215], [2.654, 4.249, 10.982], [7.834, 9.206, 12.457], [4.09, 8.65, 16.799], [4.399, 2.02, 8.355], [7.486, 9.611, 6.301], [5.182, 1.298, 9.595], [2.7, -0.253, 20.118], [4.276, 1.612, 10.864], [3.985, 3.448, 17.098], [7.993, 0.663, 6.16], [10.472, 0.589, 6.544], [8.596, 8.468, 5.887], [3.6, 1.912, 12.282], [7.542, 5.721, 9.984], [9.773, 7.464, 6.443], [3.448, 8.718, 5.398], [9.188, 4.302, 8.572], [8.584, 8.721, 13.832], [3.411, 1.947, 7.057], [8.858, 4.758, 10.08], [0.634, 7.739, 5.553], [0.466, 7.013, 13.9], [2.069, 1.305, 7.716], [2.008, 1.952, 12.325], [1.289, 6.765, 12.515], [8.99, 9.789, 11.405], [9.82, 2.755, 15.558], [8.58, 3.249, 10.713], [2.666, 6.396, 6.35], [0.243, 10.16, 8.94], [9.009, 8.7, 10.19], [5.064, 5.072, 10.335], [10.382, 2.214, 14.172], [9.349, 5.873, 6.37], [5.595, 10.166, 9.798], [2.095, 7.685, 11.395], [1.1, 8.049, 10.192], [8.902, 1.745, 8.438], [6.584, 2.071, 9.604], [9.834, 4.478, 7.084], [3.193, 6.755, 10.625], [7.25, 4.476, 14.935], [8.454, 0.694, 10.852], [1.863, 9.152, 7.239], [10.144, 7.732, 8.02], [6.03, 9.548, 5.528], [9.42, 3.087, 6.278], [0.948, 4.583, 7.232], [9.185, 1.55, 6.838], [3.348, 5.159, 8.416], [6.11, 6.377, 10.238], [7.209, 9.273, 7.864], [2.166, 7.961, 6.124], [5.906, 3.607, 15.333], [10.382, 8.622, 9.344], [0.488, 3.36, 16.492], [1.078, 0.036, 7.6], [4.611, 9.432, 7.707], [5.838, 8.989, 8.662], [5.655, 7.423, 9.05], [8.247, 0.775, 19.185], [9.334, 7.102, 16.985], [1.525, 3.93, 24.397], [2.622, 7.574, 20.247], [8.375, 5.326, 19.778], [3.964, 0.421, 24.447], [6.372, 0.379, 18.578], [4.753, 9.399, 18.176], [1.56, 2.184, 22.44], [8.976, 1.542, 16.386], [1.524, 0.43, 24.394], [6.777, 7.425, 24.398], [2.602, 8.16, 17.211], [5.402, 3.924, 22.924], [0.154, 3.927, 22.922], [8.07, 5.673, 24.022], [0.342, 3.883, 20.798], [7.608, 0.248, 15.535], [2.802, 5.634, 16.396], [1.683, 5.756, 20.32], [2.945, 2.033, 18.938], [3.967, 3.923, 24.448], [5.402, 0.422, 22.925], [9.215, 0.426, 24.45], [5.179, 7.401, 16.682], [1.562, 9.175, 22.44], [0.068, 7.283, 20.786], [9.218, 3.925, 24.447], [0.734, 6.057, 18.523], [5.533, 0.013, 20.472], [9.533, 2.178, 22.632], [2.894, 4.232, 20.153], [7.372, 7.404, 18.768], [8.068, 9.173, 24.023], [9.538, 9.178, 22.634], [4.285, 2.173, 22.634], [4.258, 9.031, 20.123], [5.723, 4.118, 20.744], [6.812, 5.676, 22.438], [9.536, 5.676, 22.628], [4.591, 5.932, 14.222], [4.506, 3.469, 19.065], [5.375, 7.425, 20.794], [9.409, 6.961, 19.005], [8.067, 2.175, 24.024], [4.287, 9.172, 22.632], [6.813, 9.17, 22.441], [6.777, 3.927, 24.394], [1.526, 7.424, 24.391], [1.262, 6.749, 16.551], [1.563, 5.672, 22.435], [7.357, 7.583, 16.748], [4.213, 9.524, 15.456], [4.287, 5.673, 22.631], [0.151, 0.429, 22.924], [5.352, 5.27, 18.424], [0.324, 0.486, 20.866], [7.733, 9.638, 17.256], [1.122, 9.133, 20.354], [1.481, 2.199, 20.31], [9.218, 7.423, 24.444], [6.111, 2.284, 18.966], [0.154, 7.424, 22.919], [5.405, 7.422, 22.924], [2.818, 5.672, 24.02], [2.817, 2.175, 24.023], [3.967, 7.422, 24.448], [6.429, 5.915, 20.029], [2.818, 9.172, 24.022], [6.81, 2.174, 22.442], [6.774, 0.424, 24.394], [9.857, 0.338, 17.947], [5.267, 5.025, 12.712], [1.0, 0.481, 16.793], [0.715, 4.009, 12.472], [1.106, 8.102, 14.912], [0.577, 5.659, 14.758], [8.652, 3.848, 15.324], [4.71, 5.287, 16.304], [5.119, 9.005, 13.145], [0.21, 1.974, 18.796], [2.842, 8.832, 12.22], [1.369, 0.066, 13.995], [10.279, 9.018, 18.812], [7.251, 8.551, 14.838], [8.234, 2.863, 20.311], [2.91, 1.738, 15.378], [9.393, 7.358, 13.616], [6.977, 5.768, 15.884], [5.976, 1.0, 16.621], [4.881, 1.754, 14.999], [9.298, 9.906, 14.675], [7.117, 4.742, 13.345], [2.026, 2.225, 17.059]]}, "run_times": ["melt and quench of 2 cells with the learned potential PET-MAD, 64 runs (166 atoms): 3,029 to 5,940 s each on 4 vCPUs (AMD EPYC, Intel Xeon).", "r²SCAN relaxation, 128 runs (166 atoms): 300 to 3,095 s each on 16 vCPUs (AMD EPYC, Intel Xeon).", "HSE06 single point, 4 runs (166 atoms): 790 to 1,558 s each on 16 vCPUs (AMD EPYC, Intel Xeon)."]}